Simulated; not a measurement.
{"reaction": "Ir(hfac)(CO)2 → Ir(hfac)(CO) + CO", "what": "Loss of CO from dicarbonyl(hexafluoroacetylacetonato)iridium as a neutral molecule, in the gas", "ligands": {"hfac": "hexafluoroacetylacetonato", "CO": "carbonyl"}, "about": "Each species is calculated as one uncharged molecule in vacuum, in its lowest form found, whatever its form in a real solid, liquid or vapour. Molecules are chosen to fill series, and some have never been made.", "series": ["Loss of CO from Ir(CO)2Z as a neutral molecule, in the gas"], "method": {"program": "The DFT code, in Gaussian basis sets, with all electrons and scalar relativity (X2C).", "structures": "Shapes, conformers and spins were searched with the learned potential OrbMol-v2. The lowest few of each spin were then relaxed in PBE0-D3(BJ), which also gave the harmonic vibrations. That used x2c-TZVPPall on C and H, and the energies' basis on other atoms.", "energies": "Single points on those structures, each with a search for lower electronic states, in x2c-TZVPPall (quadruple zeta from K on) with added diffuse functions, and with no counterpoise correction. Open shells are unrestricted, and so is a singlet where that lowers it. Each species has the spin that is lowest in ωB97M-V, which is the main method. ωB97M(2) is a double hybrid. Its second-order term can fail badly for a partly filled d shell, above all in the first row.", "CCSD(T)": "On restricted Hartree–Fock orbitals, in x2c-TZVPPall, plus MP2's change on going to x2c-QZVPPall with added diffuse functions. Hf to Hg instead have cc-pwCVTZ-PP and cc-pwCVQZ-PP, with core potentials. The valence is correlated, with any shells just under it, and the rest is frozen. It isn't extrapolated to a complete basis.", "thermal_terms": "An ideal gas at 1 bar, of rigid rotors with PBE0-D3(BJ)'s unscaled harmonic vibrations. The entropy of modes under about 100 cm⁻¹ is damped by Grimme's formula. Only one conformer counts, so entropies and free energies of floppy molecules are rough. All the methods share these terms, and the spin–orbit shift.", "charges_and_bond_orders": "Intrinsic charges and spin populations come from the DFT code's own form of intrinsic atomic orbitals, and bond orders are Wiberg–Mayer indices in similar orbitals.", "spin_orbit_coupling": "Its shift is that of self-consistent two-component PBE0, in a triple-zeta basis with spin–orbit core potentials on heavy atoms. A light degenerate radical has its first-order lowering instead, and a free F, Cl or Br atom has its hydride's shift plus that lowering (an atom's from the DFT code's built-in PBE atom)."}, "check_against_measurements": "This reaction counts as unchecked, as the check had too few cases like it. On 25 measured binding enthalpies of neutral ligands (mostly CO on transition metals, and amines and ethers on group 13), ωB97M-V is off by a mean of 13 kJ/mol (12%), and misses the marks that were set beforehand.", "check_of_the_search": "Of 139 random reactions that were searched again, with 2.5 times the effort and other random starts, 0 of 263 species and 2 of 32 saddles came out over 4 kJ/mol lower. The largest fall in a barrier was 41 kJ/mol (13%). The reaction enthalpies moved by a mean of 0.1 kJ/mol (0.04%). That leaves out 1 whose repeat hadn't ended.", "products_less_reactants": {"enthalpy_at_298_K_kJ_per_mol": {"ωB97M-V": 275.7, "PBE0-D3(BJ)": 302.7, "r²SCAN-D4": 310.8, "ωB97M(2)": 293.8, "CCSD(T)": 285.9}, "agreement": "The 5 values agree on its sign. They span 35 kJ/mol, or 13% of ωB97M-V's.", "its_parts_kJ_per_mol": {"ωB97M-V electronic energy": 290.5, "spin–orbit shift": -7.0, "PBE0-D3(BJ) zero-point energy": -10.6, "heating to 298 K": 2.8}, "PBE0-D3(BJ)_entropy_at_298_K_J_per_mol_K": 164, "ωB97M-V_Gibbs_energy_at_1_bar_kJ_per_mol": {"298 K": 227, "500 K": 193, "700 K": 159}, "D3(BJ)_dispersion's_part_of_PBE0's_value_kJ_per_mol": 7.1}, "the_broken_bond_in_PBE0-D3(BJ)": {"ligand": "CO", "distances_Å": {"Ir–C": 1.836}, "bond_order": 1.14, "relaxed_force_constant_N_per_m": 443, "ligand's_intrinsic_charge_e": 0.0, "ligand's_Bader_charge_e": -0.09, "electronic_energy_to_part_the_unrelaxed_fragments_kJ_per_mol": 336, "their_relaxation_afterwards_kJ_per_mol": {"the rest": -17, "the ligand": -1}}, "ceilings_on_the_rate": {"method": "A rough ceiling, as no path was searched: the equilibrium constant, times the rate at which the two products would rejoin if every collision of hard spheres 5 Å across did so, and at most kT/h. A barrier to rejoining, a change of spin or the need to line up makes the real rate lower, perhaps by powers of ten. It's the forward rate alone, in the high-pressure limit, so a small molecule at a reactor's pressure can be far slower, and a surface far faster. The rates aren't checked against measurements, and an error of 10 kJ/mol changes one 8-fold at 300 °C. The methods share their entropies, whose error can be tenfold too, and isn't in the spread.", "200 °C": {"log10_of_the_rate_per_s": {"ωB97M-V": -11.9, "PBE0-D3(BJ)": -14.9, "r²SCAN-D4": -15.8, "ωB97M(2)": -13.9, "CCSD(T)": -13.0}, "spread_across_methods_in_powers_of_ten": 3.9, "in_ωB97M-V": {"set_by": "the products' parting", "ΔH_kJ_per_mol": 275, "log10_of_the_prefactor_of_exp(−ΔH/RT)_per_s": 18.4}}, "300 °C": {"log10_of_the_rate_per_s": {"ωB97M-V": -6.6, "PBE0-D3(BJ)": -9.0, "r²SCAN-D4": -9.8, "ωB97M(2)": -8.2, "CCSD(T)": -7.5}, "spread_across_methods_in_powers_of_ten": 3.2, "in_ωB97M-V": {"set_by": "the products' parting", "ΔH_kJ_per_mol": 274, "log10_of_the_prefactor_of_exp(−ΔH/RT)_per_s": 18.4}}, "400 °C": {"log10_of_the_rate_per_s": {"ωB97M-V": -2.9, "PBE0-D3(BJ)": -5.0, "r²SCAN-D4": -5.6, "ωB97M(2)": -4.3, "CCSD(T)": -3.7}, "spread_across_methods_in_powers_of_ten": 2.7, "in_ωB97M-V": {"set_by": "the products' parting", "ΔH_kJ_per_mol": 273, "log10_of_the_prefactor_of_exp(−ΔH/RT)_per_s": 18.3}}}, "species": [{"species": "Ir(hfac)(CO)2", "name": "dicarbonyl(hexafluoroacetylacetonato)iridium", "formula": "C7HF6IrO4", "spin": "singlet", "spins_tried": ["singlet", "triplet"], "starts_relaxed": {"by the learned potential": 30, "by DFT, until clearly higher": 6}, "in_PBE0-D3(BJ)": {"bonds_to_the_centre": [{"ligand": "hfac", "count": 1, "binds": "by 2 of its 2 possible donor atoms", "distances_Å": {"Ir–O": [2.032, 2.032]}, "sum_of_those_bonds'_orders": 0.65, "ligand's_intrinsic_charge_e": -0.54}, {"ligand": "CO", "count": 2, "distances_Å": {"Ir–C": 1.835}, "bond_order": 1.14, "relaxed_force_constant_N_per_m": 443, "ligand's_intrinsic_charge_e": 0.0}], "angles_degrees": {"C–Ir–C": [89], "C–Ir–O": [92, 179], "O–Ir–O": [88]}, "centre's_charge_e": {"intrinsic": 0.53, "Bader": 0.84}, "dipole_moment_D": 0.81, "highest_filled_level_eV": -7.57, "orbital_gap_eV": 4.36, "zero_point_energy_kJ_per_mol": 226.3, "entropy_at_298_K_J_per_mol_K": 555, "strongest_harmonic_infrared_bands_[cm⁻¹,km/mol]": [[1207, 485], [1246, 492], [1282, 448], [2123, 959], [2188, 912]], "atoms_Å": "Ir 0.000 0.000 0.000; F 2.287 -4.423 1.947; C 1.753 -3.242 2.256; F 2.674 -2.526 2.896; F 0.735 -3.452 3.087; C 1.267 -2.484 1.013; O 0.779 -1.359 1.294; C 1.396 -3.074 -0.236; C 0.964 -2.438 -1.390; C 1.134 -3.140 -2.743; F 1.682 -4.348 -2.617; F -0.049 -3.282 -3.336; F 1.916 -2.413 -3.538; O 0.426 -1.306 -1.498; H 1.842 -4.052 -0.311; C -0.375 1.166 1.367; O -0.605 1.885 2.220; C -0.700 1.215 -1.185; O -1.133 1.965 -1.925"}}, {"species": "Ir(hfac)(CO)", "name": "carbonyl(hexafluoroacetylacetonato)iridium", "formula": "C6HF6IrO3", "spin": "singlet", "spins_tried": ["singlet", "triplet"], "starts_relaxed": {"by the learned potential": 46, "by DFT, until clearly higher": 5}, "in_PBE0-D3(BJ)": {"bonds_to_the_centre": [{"ligand": "hfac", "count": 1, "binds": "by 2 of its 2 possible donor atoms", "distances_Å": {"Ir–O": [1.924, 1.994]}, "sum_of_those_bonds'_orders": 1.06, "ligand's_intrinsic_charge_e": -0.45}, {"ligand": "CO", "count": 1, "distances_Å": {"Ir–C": 1.826}, "bond_order": 1.23, "relaxed_force_constant_N_per_m": 450, "ligand's_intrinsic_charge_e": -0.06}], "angles_degrees": {"C–Ir–O": [91, 174], "O–Ir–O": [94]}, "centre's_charge_e": {"intrinsic": 0.52, "Bader": 0.78}, "dipole_moment_D": 1.26, "highest_filled_level_eV": -7.04, "orbital_gap_eV": 3.67, "zero_point_energy_kJ_per_mol": 202.3, "entropy_at_298_K_J_per_mol_K": 521, "strongest_harmonic_infrared_bands_[cm⁻¹,km/mol]": [[1206, 497], [1231, 190], [1244, 420], [1281, 458], [2121, 1199]], "atoms_Å": "Ir 0.000 0.000 0.000; F 4.341 1.101 -0.855; C 4.139 -0.174 -0.530; F 5.154 -0.571 0.235; F 4.156 -0.897 -1.647; C 2.794 -0.333 0.185; O 1.840 0.052 -0.560; C 2.760 -0.842 1.473; C 1.584 -1.018 2.191; C 1.638 -1.587 3.610; F 1.117 -0.716 4.473; F 0.931 -2.713 3.680; F 2.885 -1.856 3.995; O 0.414 -0.754 1.800; H 3.693 -1.114 1.937; C -0.552 0.687 -1.599; O -0.921 1.116 -2.593"}}, {"species": "CO", "name": "carbon monoxide", "formula": "CO", "smiles": "[C-]#[O+]", "spin": "singlet"}], "run_times": ["search over shapes, conformers and spins, with the learned potential OrbMol-v2, 3 runs (2 to 19 atoms): 11 to 124 s each on 4 vCPUs (AMD EPYC, Intel Xeon).", "PBE0-D3(BJ) relaxations and vibrations, in the DFT code, 2 runs (17 to 19 atoms): 1,251 to 1,279 s each on 16 vCPUs (AMD EPYC).", "single points in four functionals, with PBE0's charges and bond orders, in the DFT code, 2 runs (17 to 19 atoms): 160 to 473 s each on 16 vCPUs (AMD EPYC).", "PBE0-D3(BJ) relaxations and vibrations, in the DFT code (2 atoms): 6 s on 4 vCPUs (AMD EPYC).", "single points in four functionals, with PBE0's charges and bond orders, in the DFT code (2 atoms): 9 s on 4 vCPUs (AMD EPYC).", "PBE0 single points without and with spin–orbit coupling, in the DFT code, 2 runs (17 to 19 atoms): 38 to 85 s each on 8 vCPUs (AMD EPYC).", "CCSD(T) in a triple-zeta basis, and MP2 in a quadruple-zeta one, in the DFT code, 2 runs (17 to 19 atoms): 68 to 76 s each on one H200.", "PBE0 single points without and with spin–orbit coupling, in the DFT code (2 atoms): 3 s on 4 vCPUs (AMD EPYC).", "CCSD(T) in a triple-zeta basis, and MP2 in a quadruple-zeta one, in the DFT code (2 atoms): 3 s on 4 vCPUs (AMD EPYC).", "PBE0-D3(BJ) single points of the two unrelaxed fragments, in the DFT code (17 atoms): 158 s on 8 vCPUs (AMD EPYC)."]}